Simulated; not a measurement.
{"formula": "Dy4GaSbS9", "space_group": "Aea2", "property": "relaxed structure and ground state", "method": {"name": "revPBE+D3", "program": "our DFT code", "in_general": "The crystal is relaxed with density functional theory in our DFT code, a plane-wave PAW code, using revPBE+D3, with spin. That is revPBE, a GGA functional, with the D3(BJ) correction for dispersion forces. DFT starts from a learned potential's guess (PET-MAD or PET-OMat) where that lies near the starting structure, and from the starting structure too where the guess goes far. A few collinear magnetic orders are tried wherever a moment survives, and the relaxation keeps the starting symmetry unless such an order lowers it. All this is at 0 K, for perfectly ordered crystals, without zero-point energy, spin–orbit coupling or a Hubbard U.", "caveats": ["Holding 4f in the core can leave false steps in formation energy against La and Lu, which keep it in the valence. We haven't measured them in revPBE+D3. A frozen 4f shell overstates the lanthanides' contraction. In our r²SCAN tests against measured cells, insulators' volumes were typically 2% too large with Pr or Nd and 1 to 2% too small with Dy to Tm, against 0.5% too large with Y, La or Lu.", "Our PAW files hold the 4f electrons of Dy in the core, as those of a trivalent ion, so its 4f moments and levels are left out unless a method treats that shell by name."]}, "notes": ["Dy is calculated as trivalent, with its 4f electrons held in the core, so their moment and levels are left out. Its PAW file is pslibrary's, regenerated by Quantum ESPRESSO 7.5's atomic code with an added f projector that was set by agreement with VASP.", "Holding 4f in the core can leave false steps in formation energy against La and Lu, which keep it in the valence. We haven't measured them in revPBE+D3. A frozen 4f shell overstates the lanthanides' contraction. In our r²SCAN tests against measured cells, insulators' volumes were typically 2% too large with Pr or Nd and 1 to 2% too small with Dy to Tm, against 0.5% too large with Y, La or Lu."], "structure": {"cell": {"a": 13.342, "b": 13.616, "c": 13.742}, "sites": [["Dy", "8b", 0.1033, 0.1718, 0], ["Dy", "8b", 0.1016, 0.1096, 0.4466], ["Dy", "8b", 0.1811, 0.1669, 0.7169], ["Dy", "8b", 0.1833, 0.3907, 0.4901], ["Ga", "8b", 0.0915, 0.3957, 0.2261], ["Sb", "8b", 0.1141, 0.419, 0.7535], ["S", "4a", 0, 0, 0.0087], ["S", "4a", 0, 0, 0.6288], ["S", "8b", 0.0087, 0.1978, 0.8224], ["S", "8b", 0.0645, 0.2521, 0.5757], ["S", "8b", 0.0808, 0.0975, 0.246], ["S", "8b", 0.1009, 0.4084, 0.9328], ["S", "8b", 0.1925, 0.3014, 0.13], ["S", "8b", 0.197, 0.4917, 0.3165], ["S", "8b", 0.2427, 0.2349, 0.3829], ["S", "8b", 0.25, 0.0558, 0.0705]], "relaxed_in": "revPBE+D3", "starting_structure": "a measured one from the Crystallography Open Database", "before_relaxation": {"space_group": "Aea2", "cell": {"a": 13.476, "b": 13.81, "c": 14.011}, "sites": [["Dy", "8b", 0.1007, 0.1714, 0], ["Dy", "8b", 0.1037, 0.1111, 0.448], ["Dy", "8b", 0.183, 0.1655, 0.717], ["Dy", "8b", 0.1869, 0.3905, 0.4901], ["Ga", "8b", 0.0917, 0.3945, 0.2268], ["Sb", "8b", 0.113, 0.4199, 0.7597], ["S", "4a", 0, 0, 0.0085], ["S", "4a", 0, 0, 0.6344], ["S", "8b", 0.0104, 0.1956, 0.8212], ["S", "8b", 0.0681, 0.2534, 0.5738], ["S", "8b", 0.0818, 0.0944, 0.2499], ["S", "8b", 0.0991, 0.4103, 0.9335], ["S", "8b", 0.1902, 0.301, 0.1311], ["S", "8b", 0.1966, 0.4888, 0.3156], ["S", "8b", 0.2453, 0.2338, 0.3845], ["S", "8b", 0.2485, 0.0574, 0.0693]]}}, "values": {"volume_Å3_per_atom": 20.8, "density_g_per_cm3": 6.01, "formation_energy_eV_per_atom": -1.707, "band_gap_eV": 2.17, "least_direct_gap_eV": 2.26, "magnetic_order_without_4f_moments": "none"}, "measured": ["Measured at an unlisted temperature: a = 13.476 Å, b = 13.810 Å and c = 14.011 Å (Chen et al., Journal of the American Chemical Society, 2011; COD 4105843). The relaxed volume is 4.3% smaller. In the measured cell, the relaxed fractional coordinates put every atom within 0.08 Å of its measured place."], "notes_on_the_results": {"notes": ["Relaxed Dy₄GaSbS₉: space group Aea2, 60 atoms in the primitive cell, 20.80 Å³ per atom, 6.01 g/cm³", "Neighbours: Dy1 and Dy3 have 8 S (6 at 2.66 to 2.78 and 2 at 3.34 to 3.54 Å) [more S from 3.73 Å]. Dy2 has 8 S (6 at 2.68 to 2.78 and 2 at 3.21 to 3.46 Å) [1 more S at 3.61 Å]. Dy4 has 7 S at 2.66 to 3.00 Å [1 more S at 3.65 Å]. Ga has 4 S at 2.27 to 2.30 Å [GaS₄ tetrahedron, angles 106 to 112°]. Sb has 4 S (2 at 2.47, 1 at 2.61 and 1 at 2.84 Å) [SbS₄, all to one side, with angles of 77 to 158°; 3 more S at 3.40 to 3.48 Å]. S1 has 4 Dy (2 at 2.72 and 2 at 2.87 Å). S2 has 2 Ga at 2.30 Å (109° apart) and 4 Dy (2 at 3.21 and 2 at 3.53 Å). S3 has 1 Ga at 2.27 Å and 3 Dy (1 at 2.75, 1 at 2.77 and 1 at 3.46 Å). S4, S9 and S10 have 4 Dy at 2.66 to 2.75 Å. S5 has 2 Sb at 2.47 and 2.61 Å and 3 Dy (1 at 2.78, 1 at 3.34 and 1 at 3.54 Å). S6 has 1 Sb at 2.47 Å and 4 Dy at 2.72 to 3.35 Å. S7 has 1 Ga at 2.28 Å and 3 Dy (1 at 2.76, 1 at 2.78 and 1 at 2.81 Å). S8 has 1 Ga at 2.29 Å, 2 Dy at 2.76 Å and 1 Sb at 2.84 Å. The shortest Dy–Sb distance is 3.58 Å, Dy–Ga 3.74 Å, Ga–Ga 3.75 Å, Sb–Sb 3.76 Å, Dy–Dy 3.92 Å and Ga–Sb 3.96 Å.", "Formation energy: −1.707 eV per atom, from hcp Dy (space group P6_3/mmc), α-Ga (space group Cmce), rhombohedral Sb (space group R-3m) and orthorhombic S₈ (space group Fddd).", "Magnetism: no moments survive from a start with parallel spins. Dy's 4f moment is left out, since its 4f electrons are held in the core.", "Band gap (revPBE+D3): 2.17 eV, indirect, from a point near k = (0.33, 0, 0) to the zone-boundary point k = (0.5, 0, 1). The least direct gap is 2.26 eV, at a point near k = (0.33, 0, 0). Here k is in the reciprocal axes of the conventional cell."]}, "run_times": {"this_calculation": ["The learned potential PET-OMat, first guess at the structure, which DFT may not use (60 atoms): 9 s on 4 vCPUs (Intel Xeon).", "Our DFT code, revPBE+D3 single point, 2 runs (60 atoms): 61 s (8 k-points, spin-polarised) and 64 s (32 k-points) on 16 vCPUs (AMD EPYC).", "Our DFT code, revPBE+D3 relaxation (60 atoms, 8 k-points, 8 steps): 5.7 min on 16 vCPUs (Intel Xeon).", "Our DFT code, revPBE+D3 single point with band energies, 3 runs (60 atoms, 8 k-points): from 56 s (bands at 12 k-points) to 6.0 min (bands at 53 k-points) on 16 vCPUs (AMD EPYC), summing to 9.4 min.", "s-dftd3, D3 dispersion energies at several volumes (60 atoms): 1 s on 4 vCPUs (Intel Xeon).", "Together these used 4.6 vCPU-hours."]}}